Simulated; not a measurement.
{"material": "GaN with Sr on 8.33% of the cation sites and Zr on 8.33% of the cation sites, stress-free", "wanted": "its permittivity, stiffness and piezoelectric constants", "series": ["GaN with 4 X on cation sites and 4 Zr on cation sites, in a cell of 48 formula units, stress-free: the element X changes", "GaN with 4 Sr on cation sites and 4 X on cation sites, in a cell of 48 formula units, stress-free: the element X changes", "GaN with n Sr on cation sites and n Zr on cation sites, in a cell of 48 formula units, stress-free: the number n changes"], "method": "Plane-wave PAW DFT in our DFT code, at 0 K, in a neutral periodic cell of 48 formula units, Ga40Sr4Zr4N48, with a smooth cutoff centred at 570 eV (510 in HSE06). Structures were searched with the learned potential PET-MAD, and relaxed on the forces of r²SCAN+rVV10. The cations are in one fixed quasi-random arrangement. The cell's a and c are relaxed, and it keeps its hexagonal shape. Values in r²SCAN, PBEsol, LDA and HSE06 are each relaxed again in that functional, on its own lattice. Gaps are between the last filled and the first empty level on four k-points that include Γ, after a search for lower electronic states. Optical permittivities and Born charges are by perturbation theory, on k-points that our DFT code refines. The ions' harmonic response, the stiffness and the Berry phases are by finite differences on a shifted 2×2×2 k-mesh, and in HSE06 on those four points.", "definitions": "Permittivities are relative and at fixed strain, stiffnesses are at fixed field, and piezoelectric constants are the proper ones. All are those of one domain, with no part from moving walls, hopping defects or a change of phase. Axis 3 is c, from a cation to the anion that it bonds along c, and the tensors are averaged about it. d33f = e33/C33 and e31f = e31 − e33·C13/C33 are a clamped film's, kt² = e33²/(e33² + ε₀·ε33·C33), and the sound speed is the longitudinal one at open circuit. The effective polar frequency is that at which one vibration with all the Born charges' strength would give the ions' part of the permittivity. The shifts are means along axis 3, for a field or a strain along it, and linearity is tested only there. Coordinations are Hoppe's effective ones.", "known_errors": ["Mean errors of r²SCAN+rVV10 against measurements at room temperature, with marks that were set beforehand: undoped wurtzites' stiffness, 5% on 15 values (mark 10%); undoped wurtzites' piezoelectric constants, 17% on 6 values (mark 20%); undoped wurtzites' static permittivity, 8% on 5 values (mark 15%); d33 in wurtzite alloys other than AlScN, 57% on 4 values (mark 30%), which misses; their gain in d33, 37% on 6 changes with doping (mark 50%); wurtzites' optical permittivity, 12% on 11 values (mark 10%) and 37% on 5 changes with doping (mark 50%), which misses.", "For GaN alone, the sizes were off by these amounts: static permittivity +0 to +1% (2 values); stiffness −2 to +5% (5 values); optical permittivity +1% (1 value).", "Most alloys' measured values are films' or resonators', and laboratories differ by up to about half, so that error may not all be the method's. Strained films, GaN's piezoelectric constants and hosts other than AlN, GaN and ZnO weren't checked against measurements.", "Against denser k-meshes, in three alloys, the semilocal permittivities, stiffnesses and e33 moved by 0.2% at most, and the shears' e by under 2%.", "In 8 polar cells VASP, along our DFT code's patterns of shifts, differed on average by 12.6% in the ions' part of ε33, 1.2% in e33 and 0.3% in C33.", "In 12 nitride alloys, the standard deviation between two or three quasi-random arrangements was 0 to 8% in e33, 1 to 12% in d33f and 0 to 5% in ε33."], "phases": {"wurtzite": {"static_permittivity_33": {"r²SCAN+rVV10": 12.87, "r²SCAN": 13.01, "PBEsol": 13.75, "LDA": 13.23, "HSE06": 12.57}, "static_permittivity_11": {"r²SCAN+rVV10": 11.02, "r²SCAN": 11.09, "PBEsol": 11.7, "LDA": 11.32, "HSE06": 10.61}, "optical_permittivity_33": {"r²SCAN+rVV10": 6.04, "r²SCAN": 6.02, "PBEsol": 6.64, "LDA": 6.46, "HSE06": 5.59}, "optical_permittivity_11": {"r²SCAN+rVV10": 5.86, "r²SCAN": 5.84, "PBEsol": 6.42, "LDA": 6.26, "HSE06": 5.43}, "e33_C_per_m2": {"r²SCAN+rVV10": 0.92, "r²SCAN": 0.86, "PBEsol": 0.92, "LDA": 0.98, "HSE06": 0.9}, "e31_C_per_m2": {"r²SCAN+rVV10": -0.44, "r²SCAN": -0.4, "PBEsol": -0.43, "LDA": -0.48, "HSE06": -0.4}, "e15_C_per_m2": {"r²SCAN+rVV10": -0.34, "r²SCAN": -0.31, "PBEsol": -0.32, "LDA": -0.36, "HSE06": -0.31}, "d33_pm_per_V": {"r²SCAN+rVV10": 4.7, "r²SCAN": 4.4, "PBEsol": 5.0, "LDA": 5.1, "HSE06": 4.5}, "d31_pm_per_V": {"r²SCAN+rVV10": -2.2, "r²SCAN": -2.1, "PBEsol": -2.4, "LDA": -2.5, "HSE06": -2.1}, "d15_pm_per_V": {"r²SCAN+rVV10": -4.5, "r²SCAN": -4.1, "PBEsol": -4.5, "LDA": -4.8, "HSE06": -3.9}, "d33f_pm_per_V": {"r²SCAN+rVV10": 3.13, "r²SCAN": 2.94, "PBEsol": 3.3, "LDA": 3.32, "HSE06": 3.06}, "e31f_C_per_m2": {"r²SCAN+rVV10": -0.76, "r²SCAN": -0.7, "PBEsol": -0.76, "LDA": -0.84, "HSE06": -0.72}, "thickness_coupling_kt2_percent": {"r²SCAN+rVV10": 2.5, "r²SCAN": 2.1, "PBEsol": 2.4, "LDA": 2.7, "HSE06": 2.4}, "C33_GPa": {"r²SCAN+rVV10": 294, "r²SCAN": 291, "PBEsol": 277, "LDA": 296, "HSE06": 294}, "C11_GPa": {"r²SCAN+rVV10": 285, "r²SCAN": 282, "PBEsol": 270, "LDA": 287, "HSE06": 289}, "C12_GPa": {"r²SCAN+rVV10": 130, "r²SCAN": 126, "PBEsol": 122, "LDA": 132, "HSE06": 127}, "C13_GPa": {"r²SCAN+rVV10": 105, "r²SCAN": 101, "PBEsol": 100, "LDA": 108, "HSE06": 103}, "C44_GPa": {"r²SCAN+rVV10": 76, "r²SCAN": 76, "PBEsol": 71, "LDA": 75, "HSE06": 79}, "sound_speed_along_c_km_per_s": {"r²SCAN+rVV10": 7.15, "r²SCAN": 7.13, "PBEsol": 6.95, "LDA": 7.09, "HSE06": 7.17}, "gap_eV": {"r²SCAN+rVV10": 1.77, "r²SCAN": 1.76, "PBEsol": 1.35, "LDA": 1.53, "HSE06": 2.64}, "lattice_constants_A": {"r²SCAN+rVV10": [3.281, 5.259], "r²SCAN": [3.288, 5.272], "PBEsol": [3.284, 5.263], "LDA": [3.253, 5.215], "HSE06": [3.288, 5.263]}, "what_explains_them_in_r²SCAN+rVV10": {"c_over_a": 1.603, "mean_u": 0.3811, "least_and_most_buckling_of_a_column_A": [0.28, 0.75], "volume_per_cation_site_A3": 24.51, "density_g_per_cm3": 5.895, "by_element": {"Ga": {"coordination": 3.9, "bond_A": 1.957, "bader_charge_e": 1.64, "born_charge_11_33_e": [2.68, 2.8], "shift_against_N_pm_per_MV_per_cm": 0.3, "shift_against_N_pm_per_percent_of_strain": 0.7}, "Sr": {"coordination": 4.0, "bond_A": 2.396, "bader_charge_e": 1.45, "born_charge_11_33_e": [2.3, 2.52], "shift_against_N_pm_per_MV_per_cm": 0.34, "shift_against_N_pm_per_percent_of_strain": 2.78}, "Zr": {"coordination": 4.1, "bond_A": 2.082, "bader_charge_e": 2.31, "born_charge_11_33_e": [3.89, 4.41], "shift_against_N_pm_per_MV_per_cm": 0.41, "shift_against_N_pm_per_percent_of_strain": 1.63}, "N": {"coordination": 3.7, "bond_A": 1.97, "bader_charge_e": -1.68, "born_charge_11_33_e": [-2.75, -2.91]}}, "largest_shear_stress_that_the_held_shape_leaves_GPa": 0.7, "effective_polar_frequency_11_33_per_cm": [505, 464], "ions'_part_of_the_permittivity_33": {"linear": 6.84, "between fields of ±1 MV/cm": 6.84}, "with_the_ions_clamped": {"e33_C_per_m2": -0.87, "C33_GPa": 394}, "ions'_part_of_e33_C_per_m2": {"linear": 1.79, "between strains of ±0.5%": 1.79}}}}, "changes": {"from": "GaN, stress-free", "the wurtzite phase's static permittivity along c": {"r²SCAN+rVV10": 2.33, "r²SCAN": 2.38, "PBEsol": 2.56, "LDA": 2.53, "HSE06": 2.29, "methods_agree_on_the_sign": "yes"}, "the wurtzite phase's e33, in C/m²": {"r²SCAN+rVV10": 0.13, "r²SCAN": 0.13, "PBEsol": 0.17, "LDA": 0.17, "HSE06": 0.13, "methods_agree_on_the_sign": "yes"}, "the wurtzite phase's d33 with its plane clamped, in pm/V": {"r²SCAN+rVV10": 1.17, "r²SCAN": 1.12, "PBEsol": 1.34, "LDA": 1.34, "HSE06": 1.14, "methods_agree_on_the_sign": "yes"}, "the wurtzite phase's thickness coupling kt², in %": {"r²SCAN+rVV10": 0.9, "r²SCAN": 0.7, "PBEsol": 0.9, "LDA": 1.0, "HSE06": 0.8, "methods_agree_on_the_sign": "yes"}, "the wurtzite phase's C33, in GPa": {"r²SCAN+rVV10": -110, "r²SCAN": -108, "PBEsol": -105, "LDA": -113, "HSE06": -107, "methods_agree_on_the_sign": "yes"}}, "r²SCAN+rVV10_structure_of_the_wurtzite_phase": {"cell_A": [[9.842, 0.0, 0.0], [0.0, 11.364, 0.0], [0.0, 0.0, 10.518]], "fractional_positions": {"Ga": "0.9998 0.9992 0.9994; 0.1627 0.2465 0.9949; 0.0000 0.1627 0.2485; 0.1583 0.4055 0.2508; 0.9972 0.9984 0.5019; 0.1581 0.2539 0.5005; 0.9956 0.1653 0.7480; 0.1619 0.4075 0.7468; 0.0073 0.5027 0.9945; 0.1563 0.7560 0.0065; 0.9996 0.6712 0.2567; 0.1581 0.9250 0.2518; 0.9942 0.5023 0.5083; 0.1563 0.7561 0.5013; 0.9983 0.6681 0.7481; 0.1575 0.9174 0.7553; 0.3285 0.9958 0.9982; 0.4993 0.2563 0.0046; 0.3303 0.1755 0.2429; 0.5063 0.4039 0.2518; 0.5054 0.2482 0.4931; 0.3302 0.1549 0.7539; 0.3265 0.4915 0.0206; 0.4996 0.7488 0.0033; 0.5057 0.9280 0.2575; 0.5083 0.7530 0.5038; 0.4963 0.9130 0.7501; 0.8312 0.2554 0.9894; 0.6695 0.1600 0.2560; 0.6730 0.9956 0.5057; 0.8355 0.2467 0.5023; 0.6661 0.1641 0.7386; 0.8391 0.4195 0.7521; 0.6653 0.5019 0.9988; 0.8433 0.7497 0.9951; 0.8372 0.9232 0.2578; 0.6792 0.5023 0.5077; 0.8382 0.7529 0.5068; 0.6769 0.6727 0.7486; 0.8426 0.9138 0.7483", "Sr": "0.3345 0.0186 0.4960; 0.5073 0.3969 0.7520; 0.3297 0.6628 0.7663; 0.6650 0.0085 0.9837", "Zr": "0.3262 0.6727 0.2303; 0.3289 0.4883 0.4752; 0.8407 0.4127 0.2461; 0.6726 0.6746 0.2505", "N": "0.9964 0.0038 0.1867; 0.1585 0.2481 0.1809; 0.9988 0.1643 0.4367; 0.1367 0.4127 0.4327; 0.9984 0.0050 0.6878; 0.1625 0.2424 0.6895; 0.9950 0.1664 0.9361; 0.1685 0.4138 0.9394; 0.0108 0.5080 0.1839; 0.1494 0.7618 0.1929; 0.9951 0.6626 0.4409; 0.1403 0.9085 0.4295; 0.0028 0.4992 0.6941; 0.1405 0.7633 0.6817; 0.0057 0.6636 0.9374; 0.1623 0.9169 0.9465; 0.3322 0.0043 0.1959; 0.5073 0.2431 0.1900; 0.3292 0.2226 0.4171; 0.5265 0.4148 0.4401; 0.3250 0.9911 0.7183; 0.4927 0.2036 0.6656; 0.3342 0.1681 0.9440; 0.4938 0.4249 0.9784; 0.3311 0.4848 0.2183; 0.5041 0.7647 0.1915; 0.3328 0.6755 0.4372; 0.5264 0.9057 0.4358; 0.3075 0.4779 0.6584; 0.5257 0.7576 0.6825; 0.3257 0.6607 0.0060; 0.4696 0.8958 0.9324; 0.6726 0.9999 0.2091; 0.8327 0.2413 0.1824; 0.6729 0.1639 0.4414; 0.8363 0.4140 0.4419; 0.6734 0.9959 0.6986; 0.8338 0.2537 0.6872; 0.6609 0.2118 0.9155; 0.8379 0.4241 0.9452; 0.6650 0.4992 0.1909; 0.8447 0.7575 0.1865; 0.6757 0.6647 0.4436; 0.8360 0.9149 0.4447; 0.6955 0.5146 0.6871; 0.8387 0.7514 0.6904; 0.6686 0.6681 0.9456; 0.8623 0.9020 0.9289"}}, "run_times": ["one phase's search with PET-MAD, and its r²SCAN+rVV10 relaxations in our DFT code, 2 runs (96 atoms): 123 to 137 s each on 8 vCPUs (Intel Xeon).", "r²SCAN+rVV10 relaxations and responses to fields and strains, for 1 phase, in our DFT code (96 atoms): 3,630 s on 16 vCPUs (Intel Xeon).", "the phases relaxed again in r²SCAN, in our DFT code, with steps from PET-MAD (96 atoms): 45 s on 8 vCPUs (Intel Xeon).", "r²SCAN relaxations and responses to fields and strains, for 1 phase, in our DFT code (96 atoms): 3,714 s on 16 vCPUs (AMD EPYC).", "the phases relaxed again in PBEsol, in our DFT code, with steps from PET-MAD (96 atoms): 227 s on 8 vCPUs (Intel Xeon).", "PBEsol relaxations and responses to fields and strains, for 1 phase, in our DFT code (96 atoms): 2,976 s on 16 vCPUs (AMD EPYC).", "the phases relaxed again in LDA, in our DFT code, with steps from PET-MAD (96 atoms): 47 s on 8 vCPUs (Intel Xeon).", "LDA relaxations and responses to fields and strains, for 1 phase, in our DFT code (96 atoms): 3,367 s on 16 vCPUs (Intel Xeon).", "HSE06 relaxations and responses to fields and strains, for 1 phase, in our DFT code (96 atoms): 267 s on one H100."]}